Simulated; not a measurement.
{"formula": "In3Se2", "space_group": "Fdd2", "property": "surface energy and work function", "of": {"face": "(0 1 0)", "termination": "In, with Se at 0.62 Å beneath it as cut"}, "method": {"name": "r²SCAN+rVV10 on a slab", "program": "dft", "known_error": "In our r²SCAN tests, work functions were 0.2 eV too low on average and up to 0.7 (37 faces of 16 crystals), and five elements' mean surface energies within 21% of measurement; compounds' are untested."}, "notes": ["The surface stress is rough: in our test on one face of a metal, it went from 0.8 to 1.9 N/m with the mesh and the thickness.", "The cut breaks 15.4 In–Se (2.88 to 3.09 Å) bonds per nm², besides 10.3 In–In (3.47 to 3.56 Å) contacts, for the two new faces together.", "The slab is bare and stoichiometric. A learned potential (PET-OMat) chose its cut and starting positions, from which r²SCAN+rVV10 relaxed it, with its middle held. A reconstruction may have been missed, and no other thickness was tried."], "caution": "Some of these results are doubtful; see the notes after them.", "structure": {"cell": {"a": 12.153, "b": 13.125, "c": 6.391}, "sites": [["In", "8a", 0, 0, 0], ["In", "16b", 0.0522, 0.1451, 0.4595], ["Se", "16b", 0.1034, 0.1922, 0.8751]], "relaxed_in": "r²SCAN+rVV10", "starting_structure": "a calculated one from the Alexandria database", "slab": {"atoms": 20, "thickness_A": 13.1, "surface_cell": {"a": 6.39, "b": 6.87, "gamma": 117.7}}}, "values": {"surface_energy_J_per_m2": 0.38, "work_function_eV": 4.71, "tensile_surface_stress_averaged_over_directions_N_per_m": 0.1, "outer_atoms_move_out_from_slab_middle_A": {"In": -0.99}}, "ground_state": {"method": "r²SCAN+rVV10", "program": "dft", "energy_above_hull_meV_per_atom": 99, "magnetic_order": "none"}, "notes_on_the_results": {"notes": ["Relaxing forms new In–In bonds of 2.90 Å in place of severed ones.", "It moves In atoms by up to 1.5 Å, so the values are of a face that has rearranged, and may no longer end as it was cut.", "The atoms of so soft a crystal can stay where the learned potential left them, with forces under the limit, so the outer atoms' moves are unsure.", "Another cut of this face gives 0.41 J/m².", "The remaining notes are on the crystal's structure and ground state.", "Another structure of this formula, one from Alexandria in space group R-3m, lies 57 meV per atom below the crystal."]}, "run_times": {"this_property": ["The learned potential PET-OMat, first guess at the structure, which DFT may not use (10 atoms): 12 s on 4 vCPUs (AMD EPYC).", "The learned potential PET-OMat, screening and relaxations of candidate slabs, 3 runs (at most 112 atoms): from 74 s (1 face) to 6.3 min (13 faces) on 16 vCPUs, summing to 9.2 min.", "r²SCAN+rVV10 relaxation in a fixed cell, 6 runs (cell with vacuum): from 64 s (40 atoms, 18 k-points, 7 steps) to 3.5 min (60 atoms, 15 k-points, 10 steps) on 16 vCPUs, summing to 13 min.", "r²SCAN+rVV10 single point, 11 runs: from 30 s (10 atoms, 832 k-points) to 4.0 min (60 atoms, 32 k-points, cell with vacuum) on 16 vCPUs, summing to 21 min.", "Together these used 12 vCPU-hours.", "These runs were for 6 cuts of its faces together."]}}